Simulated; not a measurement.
{"formula": "In7GaO12", "space_group": "C2/c", "property": "band gap under pressure", "method": {"name": "r²SCAN, from cells of slightly less and more volume with the shape and atoms relaxed, at 0 K", "program": "dft", "known_error": "In our tests of r²SCAN on nine mostly stiff crystals without moments, the gap's dE/d ln V was on average 1.0 eV from the measured one and its dE/dP 7 meV per GPa, though a soft crystal's error per GPa can be many times that."}, "notes": ["The remaining notes are on the crystal's structure and ground state.", "The gap of an oxide of Zn, Cd, In or tetravalent Sn in r²SCAN is often half the real one."], "values": {"gap_slope_with_pressure_meV_per_GPa": 33.5, "gap_slope_with_log_volume_eV": -5.78, "least_direct_gap_slope_with_log_volume_eV": -5.68, "hydrostatic_bulk_modulus_GPa": 172}, "structure": {"cell": {"a": 14.171, "b": 10.045, "c": 10.043, "beta": 134.84}, "sites": [["In", "4a", 0, 0, 0], ["In", "4e", 0, 0.2204, 0.25], ["In", "4e", 0, 0.7093, 0.25], ["In", "8f", 0.2148, 0.2512, 0.7178], ["In", "8f", 0.2446, 0.4973, 0.5299], ["Ga", "4b", 0, 0.5, 0], ["O", "8f", 0.0841, 0.3729, 0.4545], ["O", "8f", 0.098, 0.1341, 0.7419], ["O", "8f", 0.1269, 0.3665, 0.0392], ["O", "8f", 0.1336, 0.4155, 0.7617], ["O", "8f", 0.1346, 0.1396, 0.2293], ["O", "8f", 0.1398, 0.0983, 0.5065]], "relaxed_in": "r²SCAN", "starting_structure": "an ordered model of a disordered alloy, made by putting other elements into a structure from the Materials Project or the Crystallography Open Database and relaxing it with the learned potential PET-OMat"}, "ground_state": {"method": "r²SCAN", "program": "dft", "energy_above_hull_meV_per_atom": 19, "band_gap_eV": 1.71, "magnetic_order": "none"}, "notes_on_the_results": {"notes": ["With 2% less and more volume (steps of 0.02 in ln V), and the shape and atoms relaxed, the pressure changes by +3.61 and −3.29 GPa, which is a bulk modulus of 172 GPa. Each 1% of volume changes a by 0.32%, b by 0.33% and c by 0.34%, and the angles too.", "The r²SCAN gap changes by +117 meV when squeezed and by −115 meV when stretched, so dE/d ln V is −5.78 eV and dE/dP is 33.5 meV per GPa.", "The least direct gap changes by +114 meV when squeezed and by −113 meV when stretched, so its dE/d ln V is −5.68 eV and its dE/dP is 33.0 meV per GPa."]}, "run_times": {"this_property": ["r²SCAN relaxation in a fixed cell, 7 runs (40 atoms, 72 k-points): from 26 s (2 steps) to 43 s (4 steps) on 16 vCPUs (AMD EPYC), summing to 3.9 min.", "r²SCAN single point with band energies, 3 runs (40 atoms, 24 k-points, bands at 16 k-points): 12 to 13 s each on 16 vCPUs (AMD EPYC), summing to 37 s.", "Together these used 72 vCPU-minutes."]}}